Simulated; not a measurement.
{"series": "A molecule breaks one of a surface atom's bonds (the etchant: HF; the surface: α-cristobalite SiO₂(101) with 4.9 single silanols per nm²; the site: 1; the bond: to *NH (a back bond); the atom's end groups: F; the atom's bonds to the solid: 3; the atom's replaced neighbours: 1 NH)", "what_changes": "the proton's relay", "about": "These values are gathered from the members' own records, and the series may have further members that aren't given here. A pair of members is compared in the methods that have both. The methods disagree on it if two put it in opposite orders, each by more than any stated margin, and it's otherwise too close to tell if one is within that margin. Signs are counted likewise. A percentage is null where the mean size is within the margin. Agreement between methods doesn't show that they're right.", "quantities": [{"quantity": "the barrier from the lowest earlier minimum on the surface to the saddle, in eV", "methods_and_checks": ["Plane-wave PAW DFT on slabs in the DFT code, with no zero-point terms. A learned potential proposed the structures, r²SCAN+rVV10 converged them, and any other method is a single point on those. Where 17 saddles from the same search were set against experiments, mostly for small molecules on silicon and metals, r²SCAN+rVV10's energy from the gas was off by 0.38 eV on average (70% of their mean size), and too low in 16. Against seven measured activation energies of eliminations from silanes, halodisilanes and germanes in the gas, r²SCAN+rVV10 with zero-point terms was off by 0.18 eV on average (8%), and missed our mark on the changes between like reactions (0.28 eV off, or about 100% of their mean size). On those molecules ωB97M-V (7%) and CCSD(T) (5%) met our marks. The highest step of one atom's removal didn't predict the measured activation energies of eight whole etches of Si and SiO₂, and missed our mark. Three of those, all by halogens or their atoms, had a stage for which no path to a stable product was found, and the other five were off by 0.8 eV on average (about 80%). RPBE has no dispersion term, so can put a state that dispersion binds, as it does a large adsorbed molecule, far too high. The methods' agreement is therefore also counted without it. A value “on a cluster” is a hybrid's on the slab, corrected to the named method on a cluster that is cut from it, and so isn't independent of that hybrid's."], "members": [{"member": "HF", "note": "It counts from an adsorbed form off the path, in which one gas lies 5.6 Å from the nearest of the surface's reacting atoms, and 0.22 eV of it in r²SCAN+rVV10 is only the rise from there to the path's start. The bond may stay as a dative one, so this is an addition across it.", "r²SCAN+rVV10": 0.74, "CCSD(T) on a cluster": 0.94, "HSE06-D3(BJ)": 0.88, "rev-vdW-DF2": 0.72, "RPBE": 0.78, "ωB97M-V": 0.82}, {"member": "H₂O", "note": "The bond may stay as a dative one, so this is an addition across it.", "r²SCAN+rVV10": 0.94, "CCSD(T) on a cluster": 1.14, "HSE06-D3(BJ)": 1.14, "rev-vdW-DF2": 1.0, "RPBE": 1.44, "ωB97M-V": 1.05}, {"member": "NH₃", "note": "Its own record lists a doubt. Its path starts with one bond already parted, for which no saddle was located. The bond may stay as a dative one, so this is an addition across it. In its adsorbed state a proton is shared or has passed to a base.", "r²SCAN+rVV10": 0.53, "CCSD(T) on a cluster": 0.56, "HSE06-D3(BJ)": 0.63, "rev-vdW-DF2": 0.65, "RPBE": 0.94, "ωB97M-V": 0.55}, {"member": "none", "note": "The bond may stay as a dative one, so this is an addition across it.", "r²SCAN+rVV10": 1.2, "CCSD(T) on a cluster": 1.41, "HSE06-D3(BJ)": 1.27, "rev-vdW-DF2": 1.16, "RPBE": 1.18, "ωB97M-V": 1.3}], "agreement": {"margin": 0.03, "all methods but CCSD(T) on a cluster and RPBE": {"on_each_member's_sign": {"agree": 4, "disagree": 0}, "on_each_pair's_order": {"agree": 6, "disagree": 0}}, "all methods": {"on_each_member's_sign": {"agree": 4, "disagree": 0}, "on_each_pair's_order": {"agree": 4, "disagree": 2}}, "HSE06-D3(BJ) against r²SCAN+rVV10": {"on_each_member's_sign": {"agree": 4, "disagree": 0}, "on_each_pair's_order": {"agree": 6, "disagree": 0}, "mean_difference": 0.128, "mean_absolute_difference_as_percent_of_the_mean_size": 15.0, "mean_absolute_difference_in_changes_between_members_as_percent_of_their_mean_size": 19.5}, "rev-vdW-DF2 against r²SCAN+rVV10": {"on_each_member's_sign": {"agree": 4, "disagree": 0}, "on_each_pair's_order": {"agree": 6, "disagree": 0}, "mean_difference": 0.03, "mean_absolute_difference_as_percent_of_the_mean_size": 7.0, "mean_absolute_difference_in_changes_between_members_as_percent_of_their_mean_size": 25.3}, "ωB97M-V against r²SCAN+rVV10": {"on_each_member's_sign": {"agree": 4, "disagree": 0}, "on_each_pair's_order": {"agree": 6, "disagree": 0}, "mean_difference": 0.0775, "mean_absolute_difference_as_percent_of_the_mean_size": 9.1, "mean_absolute_difference_in_changes_between_members_as_percent_of_their_mean_size": 13.1}, "CCSD(T) on a cluster against r²SCAN+rVV10": {"on_each_member's_sign": {"agree": 4, "disagree": 0}, "on_each_pair's_order": {"agree": 6, "disagree": 0}, "mean_difference": 0.16, "mean_absolute_difference_as_percent_of_the_mean_size": 18.8, "mean_absolute_difference_in_changes_between_members_as_percent_of_their_mean_size": 24.4}, "RPBE against r²SCAN+rVV10": {"on_each_member's_sign": {"agree": 4, "disagree": 0}, "on_each_pair's_order": {"agree": 4, "disagree": 2}, "mean_difference": 0.232, "mean_absolute_difference_as_percent_of_the_mean_size": 28.4, "mean_absolute_difference_in_changes_between_members_as_percent_of_their_mean_size": 87.3}}}, {"quantity": "the largest rise on the whole way from the reactants to the products, any desorption included, in eV", "methods_and_checks": ["Plane-wave PAW DFT on slabs in the DFT code, with no zero-point terms. A learned potential proposed the structures, r²SCAN+rVV10 converged them, and any other method is a single point on those. Where 17 saddles from the same search were set against experiments, mostly for small molecules on silicon and metals, r²SCAN+rVV10's energy from the gas was off by 0.38 eV on average (70% of their mean size), and too low in 16. Against seven measured activation energies of eliminations from silanes, halodisilanes and germanes in the gas, r²SCAN+rVV10 with zero-point terms was off by 0.18 eV on average (8%), and missed our mark on the changes between like reactions (0.28 eV off, or about 100% of their mean size). On those molecules ωB97M-V (7%) and CCSD(T) (5%) met our marks. The highest step of one atom's removal didn't predict the measured activation energies of eight whole etches of Si and SiO₂, and missed our mark. Three of those, all by halogens or their atoms, had a stage for which no path to a stable product was found, and the other five were off by 0.8 eV on average (about 80%). RPBE has no dispersion term, so can put a state that dispersion binds, as it does a large adsorbed molecule, far too high. The methods' agreement is therefore also counted without it. A value “on a cluster” is a hybrid's on the slab, corrected to the named method on a cluster that is cut from it, and so isn't independent of that hybrid's."], "members": [{"member": "HF", "note": "It counts from an adsorbed form off the path, in which one gas lies 5.6 Å from the nearest of the surface's reacting atoms, and 0.22 eV of it in r²SCAN+rVV10 is only the rise from there to the path's start. The bond may stay as a dative one, so this is an addition across it. It includes the relay's own desorption. In r²SCAN+rVV10 its surface after the step lies 0.24 eV above the lowest product found, so a better way to the gas may need up to that much less.", "r²SCAN+rVV10": 0.94, "CCSD(T) on a cluster": 0.94, "HSE06-D3(BJ)": 1.03, "rev-vdW-DF2": 1.01, "RPBE": 0.99, "ωB97M-V": 0.88}, {"member": "H₂O", "note": "The bond may stay as a dative one, so this is an addition across it.", "r²SCAN+rVV10": 0.94, "CCSD(T) on a cluster": 1.14, "HSE06-D3(BJ)": 1.14, "rev-vdW-DF2": 1.0, "RPBE": 1.44, "ωB97M-V": 1.05}, {"member": "NH₃", "note": "Its own record lists a doubt. Its path starts with one bond already parted, for which no saddle was located. The bond may stay as a dative one, so this is an addition across it. In its adsorbed state a proton is shared or has passed to a base. It includes the relay's own desorption.", "r²SCAN+rVV10": 1.0, "CCSD(T) on a cluster": 0.83, "HSE06-D3(BJ)": 1.04, "rev-vdW-DF2": 1.1, "RPBE": 0.94, "ωB97M-V": 0.87}, {"member": "none", "note": "The bond may stay as a dative one, so this is an addition across it.", "r²SCAN+rVV10": 1.2, "CCSD(T) on a cluster": 1.41, "HSE06-D3(BJ)": 1.27, "rev-vdW-DF2": 1.16, "RPBE": 1.18, "ωB97M-V": 1.3}], "agreement": {"margin": 0.03, "all methods but CCSD(T) on a cluster and RPBE": {"on_each_member's_sign": {"agree": 4, "disagree": 0}, "on_each_pair's_order": {"agree": 3, "disagree": 1, "too_close_to_tell": 2}}, "all methods": {"on_each_member's_sign": {"agree": 4, "disagree": 0}, "on_each_pair's_order": {"agree": 2, "disagree": 3, "too_close_to_tell": 1}}, "HSE06-D3(BJ) against r²SCAN+rVV10": {"on_each_member's_sign": {"agree": 4, "disagree": 0}, "on_each_pair's_order": {"agree": 3, "disagree": 1, "too_close_to_tell": 2}, "mean_difference": 0.1, "mean_absolute_difference_as_percent_of_the_mean_size": 9.8, "mean_absolute_difference_in_changes_between_members_as_percent_of_their_mean_size": 59.5}, "rev-vdW-DF2 against r²SCAN+rVV10": {"on_each_member's_sign": {"agree": 4, "disagree": 0}, "on_each_pair's_order": {"agree": 5, "disagree": 0, "too_close_to_tell": 1}, "mean_difference": 0.0475, "mean_absolute_difference_as_percent_of_the_mean_size": 6.6, "mean_absolute_difference_in_changes_between_members_as_percent_of_their_mean_size": 51.2}, "ωB97M-V against r²SCAN+rVV10": {"on_each_member's_sign": {"agree": 4, "disagree": 0}, "on_each_pair's_order": {"agree": 3, "disagree": 1, "too_close_to_tell": 2}, "mean_difference": 0.005, "mean_absolute_difference_as_percent_of_the_mean_size": 9.8, "mean_absolute_difference_in_changes_between_members_as_percent_of_their_mean_size": 104.8}, "CCSD(T) on a cluster against r²SCAN+rVV10": {"on_each_member's_sign": {"agree": 4, "disagree": 0}, "on_each_pair's_order": {"agree": 3, "disagree": 2, "too_close_to_tell": 1}, "mean_difference": 0.06, "mean_absolute_difference_as_percent_of_the_mean_size": 14.2, "mean_absolute_difference_in_changes_between_members_as_percent_of_their_mean_size": 159.5}, "RPBE against r²SCAN+rVV10": {"on_each_member's_sign": {"agree": 4, "disagree": 0}, "on_each_pair's_order": {"agree": 2, "disagree": 3, "too_close_to_tell": 1}, "mean_difference": 0.117, "mean_absolute_difference_as_percent_of_the_mean_size": 15.4, "mean_absolute_difference_in_changes_between_members_as_percent_of_their_mean_size": 208.3}}}, {"quantity": "the saddle's energy from the gas, in eV", "methods_and_checks": ["Plane-wave PAW DFT on slabs in the DFT code, with no zero-point terms. A learned potential proposed the structures, r²SCAN+rVV10 converged them, and any other method is a single point on those. Where 17 saddles from the same search were set against experiments, mostly for small molecules on silicon and metals, r²SCAN+rVV10's energy from the gas was off by 0.38 eV on average (70% of their mean size), and too low in 16. Against seven measured activation energies of eliminations from silanes, halodisilanes and germanes in the gas, r²SCAN+rVV10 with zero-point terms was off by 0.18 eV on average (8%), and missed our mark on the changes between like reactions (0.28 eV off, or about 100% of their mean size). On those molecules ωB97M-V (7%) and CCSD(T) (5%) met our marks. The highest step of one atom's removal didn't predict the measured activation energies of eight whole etches of Si and SiO₂, and missed our mark. Three of those, all by halogens or their atoms, had a stage for which no path to a stable product was found, and the other five were off by 0.8 eV on average (about 80%). RPBE has no dispersion term, so can put a state that dispersion binds, as it does a large adsorbed molecule, far too high. The methods' agreement is therefore also counted without it. A value “on a cluster” is a hybrid's on the slab, corrected to the named method on a cluster that is cut from it, and so isn't independent of that hybrid's."], "members": [{"member": "HF", "note": "The bond may stay as a dative one, so this is an addition across it.", "r²SCAN+rVV10": -0.58, "CCSD(T) on a cluster": -0.18, "HSE06-D3(BJ)": -0.37, "rev-vdW-DF2": -0.48, "RPBE": 0.06, "ωB97M-V": -0.34}, {"member": "H₂O", "note": "The bond may stay as a dative one, so this is an addition across it.", "r²SCAN+rVV10": -0.41, "CCSD(T) on a cluster": -0.01, "HSE06-D3(BJ)": -0.12, "rev-vdW-DF2": -0.24, "RPBE": 0.7, "ωB97M-V": -0.15}, {"member": "NH₃", "note": "Its own record lists a doubt. Its path starts with one bond already parted, for which no saddle was located. The bond may stay as a dative one, so this is an addition across it. In its adsorbed state a proton is shared or has passed to a base.", "r²SCAN+rVV10": -1.1, "CCSD(T) on a cluster": -0.72, "HSE06-D3(BJ)": -0.86, "rev-vdW-DF2": -0.9, "RPBE": 0.04, "ωB97M-V": -0.82}, {"member": "none", "note": "The bond may stay as a dative one, so this is an addition across it.", "r²SCAN+rVV10": 0.52, "CCSD(T) on a cluster": 0.8, "HSE06-D3(BJ)": 0.65, "rev-vdW-DF2": 0.53, "RPBE": 0.81, "ωB97M-V": 0.68}], "agreement": {"margin": 0.03, "all methods but CCSD(T) on a cluster and RPBE": {"on_each_member's_sign": {"agree": 4, "disagree": 0}, "on_each_pair's_order": {"agree": 6, "disagree": 0}}, "all methods": {"on_each_member's_sign": {"agree": 1, "disagree": 3}, "on_each_pair's_order": {"agree": 5, "disagree": 0, "too_close_to_tell": 1}}, "HSE06-D3(BJ) against r²SCAN+rVV10": {"on_each_member's_sign": {"agree": 4, "disagree": 0}, "on_each_pair's_order": {"agree": 6, "disagree": 0}, "mean_difference": 0.218, "mean_absolute_difference_as_percent_of_the_mean_size": 33.3, "mean_absolute_difference_in_changes_between_members_as_percent_of_their_mean_size": 10.1}, "rev-vdW-DF2 against r²SCAN+rVV10": {"on_each_member's_sign": {"agree": 4, "disagree": 0}, "on_each_pair's_order": {"agree": 6, "disagree": 0}, "mean_difference": 0.12, "mean_absolute_difference_as_percent_of_the_mean_size": 18.4, "mean_absolute_difference_in_changes_between_members_as_percent_of_their_mean_size": 12.7}, "ωB97M-V against r²SCAN+rVV10": {"on_each_member's_sign": {"agree": 4, "disagree": 0}, "on_each_pair's_order": {"agree": 6, "disagree": 0}, "mean_difference": 0.235, "mean_absolute_difference_as_percent_of_the_mean_size": 36.0, "mean_absolute_difference_in_changes_between_members_as_percent_of_their_mean_size": 7.6}, "CCSD(T) on a cluster against r²SCAN+rVV10": {"on_each_member's_sign": {"agree": 3, "disagree": 0, "too_close_to_tell": 1}, "on_each_pair's_order": {"agree": 6, "disagree": 0}, "mean_difference": 0.365, "mean_absolute_difference_as_percent_of_the_mean_size": 55.9, "mean_absolute_difference_in_changes_between_members_as_percent_of_their_mean_size": 7.6}, "RPBE against r²SCAN+rVV10": {"on_each_member's_sign": {"agree": 1, "disagree": 3}, "on_each_pair's_order": {"agree": 5, "disagree": 0, "too_close_to_tell": 1}, "mean_difference": 0.795, "mean_absolute_difference_as_percent_of_the_mean_size": 121.8, "mean_absolute_difference_in_changes_between_members_as_percent_of_their_mean_size": 60.0}}}, {"quantity": "the adsorption energy, in eV", "methods_and_checks": ["Plane-wave PAW DFT on slabs in the DFT code, with no zero-point terms. A learned potential proposed the structures, r²SCAN+rVV10 converged them, and any other method is a single point on those. Where 17 saddles from the same search were set against experiments, mostly for small molecules on silicon and metals, r²SCAN+rVV10's energy from the gas was off by 0.38 eV on average (70% of their mean size), and too low in 16. Against seven measured activation energies of eliminations from silanes, halodisilanes and germanes in the gas, r²SCAN+rVV10 with zero-point terms was off by 0.18 eV on average (8%), and missed our mark on the changes between like reactions (0.28 eV off, or about 100% of their mean size). On those molecules ωB97M-V (7%) and CCSD(T) (5%) met our marks. The highest step of one atom's removal didn't predict the measured activation energies of eight whole etches of Si and SiO₂, and missed our mark. Three of those, all by halogens or their atoms, had a stage for which no path to a stable product was found, and the other five were off by 0.8 eV on average (about 80%). RPBE has no dispersion term, so can put a state that dispersion binds, as it does a large adsorbed molecule, far too high. The methods' agreement is therefore also counted without it. A value “on a cluster” is a hybrid's on the slab, corrected to the named method on a cluster that is cut from it, and so isn't independent of that hybrid's."], "members": [{"member": "HF", "note": "The bond may stay as a dative one, so this is an addition across it.", "r²SCAN+rVV10": -1.32, "CCSD(T) on a cluster": -1.13, "HSE06-D3(BJ)": -1.24, "rev-vdW-DF2": -1.2, "RPBE": -0.72, "ωB97M-V": -1.15}, {"member": "H₂O", "note": "The bond may stay as a dative one, so this is an addition across it.", "r²SCAN+rVV10": -1.35, "CCSD(T) on a cluster": -1.15, "HSE06-D3(BJ)": -1.26, "rev-vdW-DF2": -1.24, "RPBE": -0.74, "ωB97M-V": -1.2}, {"member": "NH₃", "note": "Its own record lists a doubt. Its path starts with one bond already parted, for which no saddle was located. The bond may stay as a dative one, so this is an addition across it. In its adsorbed state a proton is shared or has passed to a base.", "r²SCAN+rVV10": -1.63, "CCSD(T) on a cluster": -1.28, "HSE06-D3(BJ)": -1.49, "rev-vdW-DF2": -1.55, "RPBE": -0.81, "ωB97M-V": -1.37}, {"member": "none", "note": "The bond may stay as a dative one, so this is an addition across it.", "r²SCAN+rVV10": -0.68, "CCSD(T) on a cluster": -0.61, "HSE06-D3(BJ)": -0.62, "rev-vdW-DF2": -0.62, "RPBE": -0.36, "ωB97M-V": -0.62}], "agreement": {"margin": 0.03, "all methods but CCSD(T) on a cluster and RPBE": {"on_each_member's_sign": {"agree": 4, "disagree": 0}, "on_each_pair's_order": {"agree": 5, "disagree": 0, "too_close_to_tell": 1}}, "all methods": {"on_each_member's_sign": {"agree": 4, "disagree": 0}, "on_each_pair's_order": {"agree": 5, "disagree": 0, "too_close_to_tell": 1}}, "HSE06-D3(BJ) against r²SCAN+rVV10": {"on_each_member's_sign": {"agree": 4, "disagree": 0}, "on_each_pair's_order": {"agree": 5, "disagree": 0, "too_close_to_tell": 1}, "mean_difference": 0.0925, "mean_absolute_difference_as_percent_of_the_mean_size": 7.4, "mean_absolute_difference_in_changes_between_members_as_percent_of_their_mean_size": 8.7}, "rev-vdW-DF2 against r²SCAN+rVV10": {"on_each_member's_sign": {"agree": 4, "disagree": 0}, "on_each_pair's_order": {"agree": 5, "disagree": 0, "too_close_to_tell": 1}, "mean_difference": 0.0925, "mean_absolute_difference_as_percent_of_the_mean_size": 7.4, "mean_absolute_difference_in_changes_between_members_as_percent_of_their_mean_size": 7.3}, "ωB97M-V against r²SCAN+rVV10": {"on_each_member's_sign": {"agree": 4, "disagree": 0}, "on_each_pair's_order": {"agree": 5, "disagree": 0, "too_close_to_tell": 1}, "mean_difference": 0.16, "mean_absolute_difference_as_percent_of_the_mean_size": 12.9, "mean_absolute_difference_in_changes_between_members_as_percent_of_their_mean_size": 21.5}, "CCSD(T) on a cluster against r²SCAN+rVV10": {"on_each_member's_sign": {"agree": 4, "disagree": 0}, "on_each_pair's_order": {"agree": 5, "disagree": 0, "too_close_to_tell": 1}, "mean_difference": 0.203, "mean_absolute_difference_as_percent_of_the_mean_size": 16.3, "mean_absolute_difference_in_changes_between_members_as_percent_of_their_mean_size": 29.5}, "RPBE against r²SCAN+rVV10": {"on_each_member's_sign": {"agree": 4, "disagree": 0}, "on_each_pair's_order": {"agree": 5, "disagree": 0, "too_close_to_tell": 1}, "mean_difference": 0.588, "mean_absolute_difference_as_percent_of_the_mean_size": 47.2, "mean_absolute_difference_in_changes_between_members_as_percent_of_their_mean_size": 52.4}}}, {"quantity": "the reaction energy, in eV", "methods_and_checks": ["Plane-wave PAW DFT on slabs in the DFT code, with no zero-point terms. A learned potential proposed the structures, r²SCAN+rVV10 converged them, and any other method is a single point on those. Where 17 saddles from the same search were set against experiments, mostly for small molecules on silicon and metals, r²SCAN+rVV10's energy from the gas was off by 0.38 eV on average (70% of their mean size), and too low in 16. Against seven measured activation energies of eliminations from silanes, halodisilanes and germanes in the gas, r²SCAN+rVV10 with zero-point terms was off by 0.18 eV on average (8%), and missed our mark on the changes between like reactions (0.28 eV off, or about 100% of their mean size). On those molecules ωB97M-V (7%) and CCSD(T) (5%) met our marks. The highest step of one atom's removal didn't predict the measured activation energies of eight whole etches of Si and SiO₂, and missed our mark. Three of those, all by halogens or their atoms, had a stage for which no path to a stable product was found, and the other five were off by 0.8 eV on average (about 80%). RPBE has no dispersion term, so can put a state that dispersion binds, as it does a large adsorbed molecule, far too high. The methods' agreement is therefore also counted without it. A value “on a cluster” is a hybrid's on the slab, corrected to the named method on a cluster that is cut from it, and so isn't independent of that hybrid's. A relay comes back unchanged, so it can't change this energy. Any differences here only show which forms of the surface and the product each case's search found."], "members": [{"member": "HF", "note": "The bond may stay as a dative one, so this is an addition across it. It's to the lowest product found. The path's own is -0.38 eV in r²SCAN+rVV10.", "r²SCAN+rVV10": -0.62, "CCSD(T) on a cluster": -0.44, "HSE06-D3(BJ)": -0.46, "rev-vdW-DF2": -0.45, "RPBE": 0.01, "ωB97M-V": -0.51}, {"member": "H₂O", "note": "The bond may stay as a dative one, so this is an addition across it.", "r²SCAN+rVV10": -0.61, "CCSD(T) on a cluster": -0.43, "HSE06-D3(BJ)": -0.44, "rev-vdW-DF2": -0.43, "RPBE": 0.01, "ωB97M-V": -0.49}, {"member": "NH₃", "note": "Its own record lists a doubt. The bond may stay as a dative one, so this is an addition across it. In its adsorbed state a proton is shared or has passed to a base.", "r²SCAN+rVV10": -0.62, "CCSD(T) on a cluster": -0.44, "HSE06-D3(BJ)": -0.45, "rev-vdW-DF2": -0.45, "RPBE": 0.01, "ωB97M-V": -0.51}, {"member": "none", "note": "The bond may stay as a dative one, so this is an addition across it. It's to the lowest product found. The path's own is -0.53 eV in r²SCAN+rVV10.", "r²SCAN+rVV10": -0.62, "CCSD(T) on a cluster": -0.44, "HSE06-D3(BJ)": -0.46, "rev-vdW-DF2": -0.45, "RPBE": 0.01, "ωB97M-V": -0.51}], "agreement": {"margin": 0.03, "all methods but CCSD(T) on a cluster and RPBE": {"on_each_member's_sign": {"agree": 4, "disagree": 0}, "on_each_pair's_order": {"agree": 0, "disagree": 0, "too_close_to_tell": 6}}, "all methods": {"on_each_member's_sign": {"agree": 0, "disagree": 0, "too_close_to_tell": 4}, "on_each_pair's_order": {"agree": 0, "disagree": 0, "too_close_to_tell": 6}}, "HSE06-D3(BJ) against r²SCAN+rVV10": {"on_each_member's_sign": {"agree": 4, "disagree": 0}, "on_each_pair's_order": {"agree": 0, "disagree": 0, "too_close_to_tell": 6}, "mean_difference": 0.165, "mean_absolute_difference_as_percent_of_the_mean_size": 26.7, "mean_absolute_difference_in_changes_between_members_as_percent_of_their_mean_size": null}, "rev-vdW-DF2 against r²SCAN+rVV10": {"on_each_member's_sign": {"agree": 4, "disagree": 0}, "on_each_pair's_order": {"agree": 0, "disagree": 0, "too_close_to_tell": 6}, "mean_difference": 0.172, "mean_absolute_difference_as_percent_of_the_mean_size": 27.9, "mean_absolute_difference_in_changes_between_members_as_percent_of_their_mean_size": null}, "ωB97M-V against r²SCAN+rVV10": {"on_each_member's_sign": {"agree": 4, "disagree": 0}, "on_each_pair's_order": {"agree": 0, "disagree": 0, "too_close_to_tell": 6}, "mean_difference": 0.112, "mean_absolute_difference_as_percent_of_the_mean_size": 18.2, "mean_absolute_difference_in_changes_between_members_as_percent_of_their_mean_size": null}, "CCSD(T) on a cluster against r²SCAN+rVV10": {"on_each_member's_sign": {"agree": 4, "disagree": 0}, "on_each_pair's_order": {"agree": 0, "disagree": 0, "too_close_to_tell": 6}, "mean_difference": 0.18, "mean_absolute_difference_as_percent_of_the_mean_size": 29.1, "mean_absolute_difference_in_changes_between_members_as_percent_of_their_mean_size": null}, "RPBE against r²SCAN+rVV10": {"on_each_member's_sign": {"agree": 0, "disagree": 0, "too_close_to_tell": 4}, "on_each_pair's_order": {"agree": 0, "disagree": 0, "too_close_to_tell": 6}, "mean_difference": 0.627, "mean_absolute_difference_as_percent_of_the_mean_size": 101.6, "mean_absolute_difference_in_changes_between_members_as_percent_of_their_mean_size": null}}}]}